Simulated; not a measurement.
{"material": "amorphous SiO₂/largely crystalline HfO₂ with an oxide layer of 75% Zr and 25% Nd", "family": "dipole layers between amorphous silica and largely crystalline hafnia", "design": {"dopant": "Zr", "codopant": "Nd", "share": 25}, "added_cations_1e14_per_cm2": {"Nd": 1.81, "Zr": 5.44}, "method": "Learned potentials made this structure. NEP89 quenched the two films, and PET-MAD relaxed them, and then, with every mass set to 25 u, melted the middle of the stack at 5000 K, held it at 3200 K for 4.5 ps, cooled it to 1400 K in 9 ps and then to 100 K, and relaxed it. r²SCAN in our DFT code at 500 eV (PAW, Γ point, dipole correction) then relaxed it for up to 12 steps, towards 0.12 eV/Å. Atoms tagged 0 stayed where the potentials put them, and those tagged 2 moved as one body. The undoped stacks' and crystalline oxides' values were calculated beforehand in our DFT code, with the same PAW files. A threshold shift is the vacuum step of a blank, which is the same stack with a layer of HfO₂, less this stack's. The learned potential is poor for open 4f shells, so it melted La in place of Nd, and only the DFT relaxation tells the two apart. There Nd is trivalent, with its 4f electrons held in the core, so their levels are left out of the gap.", "check_against_measurements": "This method missed its check: for six elements, differences between mean shifts were 0.32 V off, where 0.25 was allowed and predicting no change gives 0.44. That supports a large change's direction, and not its size. The other quantities are unchecked. No measured shift was compared for Nd. No measured shift was compared for Zr.", "limits": "There is no silicon channel, gate metal or fixed charge, and the layer was put at the interface by hand. The potentials have no explicit long-range electrostatics. PET-MAD's energies favour large dipoles more than r²SCAN's do, so it probably exaggerates differences between layers. The slab's free faces can set its gap. The melt's height is fixed by an assumed volume for each oxide, which the added thickness mostly repeats.", "note": "This is one small glass. Its step scatters from glass to glass by 0.6 to 1.2 V, depending on the layer, so only the mean of many is a prediction. A state's shares are as our DFT code divides it among the atoms, and another division would give other shares.", "caution": "Some of these results are doubtful; see the notes after them.", "zero_of_the_shifts": "The blank only adds HfO₂ to HfO₂, which should shift nothing, yet its vacuum step lies 0.26 ± 0.05 V from that of the stack with no layer, for an unknown cause. So the zero of these shifts is unsure by about that much, and those from the blank were mostly more negative than the measured ones. This layer's mean shift is negative from the blank and positive from the stack with no layer, so the calculation doesn't show which way it moves a threshold.", "threshold_shift_of_all_cells_V": {"mean": -0.208, "standard_error": 0.073, "cells": 128, "mean_from_the_stack_with_no_layer": 0.056}, "r2SCAN": {"vacuum_step_hafnia_less_silica_eV": -0.625, "slab_gap_eV": 4.084, "highest_filled_state_shares": {"O": 0.95, "Si": 0.0, "Hf": 0.05, "Nd": 0.0, "Zr": 0.0}, "lowest_empty_state_shares": {"O": 0.36, "Si": 0.01, "Hf": 0.11, "Nd": 0.02, "Zr": 0.5}, "threshold_shift_V": -1.035, "largest_force_left_eV_per_angstrom": 0.051, "dopants": {"Nd": {"effective_coordination_number": 5.1, "oxygen_bond_angstrom": 2.384, "share_of_its_oxygens_on_Si": 0.18, "share_of_its_oxygens_on_Hf": 0.73}, "Zr": {"effective_coordination_number": 5.14, "oxygen_bond_angstrom": 2.06, "share_of_its_oxygens_on_Si": 0.28, "share_of_its_oxygens_on_Hf": 0.64}}, "Si_O_Si_bridges": 43, "oxygens_on_one_Si": 10, "O_O_bonds": 0}, "structure_from_the_learned_potentials": {"cell_angstrom": [10.5, 10.5, 29.0], "elements": "O O O O O O Si O O O O Si O Si O O O O O O Si Si O O O Si O O Si Si O O Si O O O Si Si O O O Si O Si O Si O O O O O Si Si Si O O Si Si O Si O Si O Si O O O Si O O O Si O Hf Hf O O Hf O Hf Hf O O Hf O O Hf O O O O O Hf Hf Hf O O O O O O Hf O Hf O O O Hf O Hf O Hf Hf Hf O O Hf O O O O O O Hf O O O O O O O O Hf O O O Hf Hf O O Hf Hf O O Nd O O O O Zr Zr O O O Zr Zr O Zr O Nd O O Zr O O O O", "tags": "01110010100100101010101110010100001011001011010001100111001001001101110112221122112222222111111122212222122211122111112121111222112112212122211111111111111111111111111", "positions_angstrom": [[5.513, 0.102, 5.398], [9.861, 0.492, 9.636], [0.091, 6.577, 12.059], [8.034, 6.772, 11.949], [1.048, 9.253, 6.162], [4.401, 6.578, 8.287], [4.322, 3.351, 9.507], [0.268, 1.223, 5.357], [6.202, 1.736, 12.305], [9.171, 1.807, 7.344], [7.974, 6.078, 5.229], [3.117, 1.164, 11.054], [6.774, 4.021, 6.208], [9.333, 6.546, 7.971], [8.289, 0.7, 11.546], [2.059, 8.61, 8.476], [9.417, 8.803, 11.088], [5.366, 3.629, 8.289], [9.41, 6.626, 9.599], [2.837, 3.448, 8.849], [5.234, 7.606, 9.198], [8.251, 4.642, 6.008], [4.364, 4.42, 10.734], [7.263, 4.426, 11.15], [2.802, 5.8, 12.394], [6.03, 10.327, 8.413], [4.247, 4.987, 6.245], [6.384, 0.179, 9.928], [10.263, 1.562, 8.496], [2.663, 8.796, 9.946], [8.074, 7.434, 7.416], [4.642, 2.486, 5.99], [9.298, 1.867, 5.723], [9.106, 3.44, 5.286], [0.586, 3.172, 14.996], [2.879, 0.58, 5.898], [6.684, 0.388, 11.5], [1.578, 6.231, 11.425], [4.71, 0.629, 7.872], [7.489, 8.835, 5.302], [3.575, 0.651, 12.501], [4.408, 0.924, 6.282], [2.49, 10.359, 10.312], [8.262, 0.913, 15.235], [7.22, 0.104, 7.359], [4.23, 4.988, 12.272], [5.75, 8.758, 8.175], [9.016, 5.047, 7.397], [2.831, 7.26, 6.341], [1.958, 2.386, 11.153], [0.248, 0.159, 12.278], [1.318, 0.357, 6.278], [1.547, 7.996, 7.068], [1.571, 3.468, 9.902], [1.866, 7.724, 10.856], [1.374, 4.999, 10.393], [7.268, 7.373, 5.983], [4.265, 6.544, 6.665], [6.361, 6.784, 9.99], [5.257, 3.793, 6.676], [1.049, 0.831, 7.815], [6.759, 5.948, 11.336], [5.643, 7.14, 6.022], [7.098, 10.354, 5.747], [4.32, 1.878, 10.219], [4.215, 8.389, 10.182], [0.276, 7.023, 7.351], [9.669, 10.407, 11.119], [5.499, 6.018, 12.371], [0.228, 2.958, 9.177], [8.124, 0.929, 5.085], [9.364, 7.185, 11.124], [3.331, 10.228, 17.989], [0.391, 1.968, 23.484], [0.392, 7.223, 23.482], [5.644, 3.121, 23.906], [3.498, 7.393, 17.828], [5.793, 3.691, 18.44], [9.146, 8.372, 23.907], [9.143, 9.808, 22.378], [0.378, 0.795, 19.778], [4.275, 2.243, 18.634], [2.137, 8.37, 23.908], [7.391, 7.224, 23.487], [7.391, 0.719, 21.898], [3.891, 0.718, 21.896], [2.142, 4.557, 22.385], [5.642, 8.372, 23.915], [9.142, 5.93, 23.856], [5.64, 4.739, 20.25], [7.213, 3.833, 14.013], [8.424, 7.645, 18.886], [3.519, 7.449, 15.844], [9.124, 8.893, 17.544], [7.349, 0.5, 19.635], [0.922, 4.639, 17.928], [7.395, 3.445, 22.091], [3.892, 5.97, 21.9], [0.395, 5.961, 21.903], [9.146, 10.309, 20.305], [0.393, 3.436, 22.093], [3.891, 7.221, 23.487], [5.639, 0.681, 23.852], [2.141, 9.806, 22.377], [1.253, 0.52, 14.688], [0.392, 8.685, 22.084], [2.144, 5.928, 23.857], [5.643, 4.561, 22.381], [3.916, 4.76, 18.311], [3.788, 0.647, 19.749], [0.257, 9.92, 18.237], [5.641, 9.809, 22.383], [9.146, 4.559, 22.384], [7.33, 6.282, 19.765], [5.61, 7.322, 19.825], [9.183, 5.172, 20.21], [2.477, 3.353, 18.642], [5.572, 10.266, 20.21], [2.14, 3.118, 23.914], [7.004, 5.304, 18.046], [3.892, 3.444, 22.096], [1.805, 6.56, 15.198], [2.083, 4.633, 20.256], [4.003, 6.255, 19.718], [0.407, 7.205, 18.14], [9.141, 0.678, 23.851], [3.893, 8.692, 22.098], [0.391, 0.712, 21.899], [9.426, 7.472, 15.943], [7.632, 10.082, 17.922], [7.391, 5.971, 21.903], [5.187, 6.58, 15.462], [5.53, 2.854, 14.647], [9.142, 3.12, 23.91], [5.64, 5.93, 23.855], [2.148, 7.206, 19.999], [7.392, 1.975, 23.48], [0.524, 5.843, 19.751], [7.391, 8.692, 22.096], [2.14, 0.676, 23.849], [3.891, 1.971, 23.481], [10.242, 2.96, 16.872], [2.11, 9.91, 20.217], [1.804, 8.986, 16.291], [0.33, 9.0, 14.359], [8.978, 1.582, 13.904], [5.755, 3.679, 16.354], [4.32, 3.885, 13.43], [1.778, 2.086, 17.133], [1.982, 8.645, 18.504], [2.626, 0.489, 16.169], [6.639, 0.92, 14.879], [9.921, 3.229, 12.133], [9.354, 4.713, 16.339], [0.32, 6.067, 16.434], [7.992, 2.993, 12.382], [6.178, 9.647, 12.383], [4.956, 10.446, 13.784], [4.11, 1.413, 15.091], [7.196, 5.672, 15.756], [10.167, 2.306, 18.816], [8.637, 1.901, 16.442], [0.433, 2.075, 13.417], [3.975, 9.192, 14.884], [8.95, 9.947, 15.487], [7.023, 2.326, 19.128], [2.146, 1.919, 20.008]]}, "structure_after_r2SCAN": {"cell_angstrom": [10.5, 10.5, 29.0], "elements": "O O O O O O Si O O O O Si O Si O O O O O O Si Si O O O Si O O Si Si O O Si O O O Si Si O O O Si O Si O Si O O O O O Si Si Si O O Si Si O Si O Si O Si O O O Si O O O Si O Hf Hf O O Hf O Hf Hf O O Hf O O Hf O O O O O Hf Hf Hf O O O O O O Hf O Hf O O O Hf O Hf O Hf Hf Hf O O Hf O O O O O O Hf O O O O O O O O Hf O O O Hf Hf O O Hf Hf O O Nd O O O O Zr Zr O O O Zr Zr O Zr O Nd O O Zr O O O O", "tags": "01110010100100101010101110010100001011001011010001100111001001001101110112221122112222222111111122212222122211122111112121111222112112212122211111111111111111111111111", "positions_angstrom": [[5.513, 0.102, 5.398], [9.851, 0.497, 9.623], [0.058, 6.567, 12.031], [8.01, 6.818, 11.936], [1.048, 9.253, 6.162], [4.401, 6.578, 8.287], [4.318, 3.39, 9.506], [0.268, 1.223, 5.357], [6.216, 1.848, 12.2], [9.171, 1.807, 7.344], [7.974, 6.078, 5.229], [3.098, 1.22, 11.044], [6.774, 4.021, 6.208], [9.333, 6.546, 7.971], [8.279, 0.693, 11.531], [2.059, 8.61, 8.476], [9.421, 8.818, 11.083], [5.366, 3.629, 8.289], [9.396, 6.637, 9.591], [2.837, 3.448, 8.849], [5.204, 7.632, 9.193], [8.251, 4.642, 6.008], [4.342, 4.503, 10.684], [7.199, 4.513, 11.025], [2.78, 5.885, 12.345], [6.03, 10.327, 8.413], [4.247, 4.987, 6.245], [6.37, 0.194, 9.92], [10.263, 1.562, 8.496], [2.638, 8.839, 9.948], [8.074, 7.434, 7.416], [4.642, 2.486, 5.99], [9.298, 1.867, 5.723], [9.106, 3.44, 5.286], [0.538, 3.485, 14.743], [2.879, 0.58, 5.898], [6.678, 0.452, 11.482], [1.542, 6.285, 11.392], [4.71, 0.629, 7.872], [7.489, 8.835, 5.302], [3.543, 0.746, 12.497], [4.408, 0.924, 6.282], [2.489, 10.408, 10.297], [8.256, 1.219, 15.133], [7.22, 0.104, 7.359], [4.208, 5.094, 12.21], [5.75, 8.758, 8.175], [9.016, 5.047, 7.397], [2.831, 7.26, 6.341], [1.93, 2.444, 11.141], [0.228, 0.223, 12.254], [1.318, 0.357, 6.278], [1.547, 7.996, 7.068], [1.554, 3.514, 9.872], [1.802, 7.797, 10.857], [1.378, 5.054, 10.341], [7.268, 7.373, 5.983], [4.265, 6.544, 6.665], [6.376, 6.868, 9.958], [5.257, 3.793, 6.676], [1.049, 0.831, 7.815], [6.735, 6.023, 11.295], [5.643, 7.14, 6.022], [7.098, 10.354, 5.747], [4.314, 1.926, 10.226], [4.18, 8.4, 10.181], [0.276, 7.023, 7.351], [9.653, 10.424, 11.11], [5.468, 6.126, 12.312], [0.234, 2.974, 9.132], [8.124, 0.929, 5.085], [9.348, 7.204, 11.115], [3.207, 10.599, 17.875], [0.216, 2.438, 23.327], [0.217, 7.692, 23.325], [5.469, 3.591, 23.748], [3.319, 7.759, 17.699], [5.658, 4.102, 18.324], [8.971, 8.842, 23.75], [8.968, 10.278, 22.221], [0.234, 1.232, 19.625], [4.145, 2.659, 18.502], [1.962, 8.84, 23.751], [7.216, 7.694, 23.33], [7.216, 1.188, 21.74], [3.716, 1.188, 21.738], [1.967, 5.027, 22.228], [5.467, 8.842, 23.758], [8.967, 6.4, 23.699], [5.476, 5.164, 20.094], [7.176, 4.074, 13.896], [8.264, 8.101, 18.812], [3.392, 7.746, 15.733], [8.987, 9.282, 17.42], [7.186, 0.908, 19.465], [0.806, 5.075, 17.724], [7.22, 3.914, 21.934], [3.717, 6.44, 21.743], [0.22, 6.431, 21.746], [8.985, 10.784, 20.142], [0.218, 3.905, 21.936], [3.716, 7.69, 23.33], [5.464, 1.15, 23.695], [1.966, 10.275, 22.22], [1.21, 0.841, 14.57], [0.217, 9.155, 21.927], [1.97, 6.398, 23.7], [5.468, 5.031, 22.224], [3.771, 5.164, 18.142], [3.633, 1.07, 19.604], [0.108, 10.34, 18.099], [5.466, 10.279, 22.226], [8.971, 5.029, 22.227], [7.166, 6.714, 19.612], [5.428, 7.727, 19.647], [9.019, 5.603, 20.054], [2.331, 3.767, 18.487], [5.411, 10.698, 20.059], [1.965, 3.587, 23.756], [6.889, 5.713, 17.884], [3.717, 3.913, 21.939], [1.597, 7.032, 14.988], [1.921, 5.072, 20.086], [3.824, 6.664, 19.56], [0.21, 7.629, 17.986], [8.966, 1.148, 23.694], [3.718, 9.162, 21.941], [0.216, 1.181, 21.742], [9.208, 7.812, 15.812], [7.503, 10.498, 17.745], [7.216, 6.441, 21.746], [5.043, 6.888, 15.324], [5.53, 3.093, 14.61], [8.967, 3.59, 23.753], [5.465, 6.4, 23.698], [1.961, 7.636, 19.854], [7.217, 2.444, 23.323], [0.352, 6.269, 19.59], [7.216, 9.162, 21.939], [1.966, 1.145, 23.692], [3.716, 2.44, 23.324], [10.211, 3.352, 16.646], [1.932, 10.35, 20.065], [1.664, 9.356, 16.197], [0.283, 9.293, 14.315], [8.958, 1.826, 13.778], [5.701, 4.045, 16.241], [4.278, 3.99, 13.354], [1.73, 2.502, 16.924], [1.812, 9.056, 18.369], [2.559, 0.838, 16.048], [6.634, 1.196, 14.809], [9.853, 3.328, 11.898], [9.27, 5.063, 16.075], [0.15, 6.479, 16.27], [7.95, 3.132, 12.295], [6.144, 9.765, 12.42], [4.959, 10.655, 13.792], [4.114, 1.674, 15.026], [7.082, 5.932, 15.616], [10.152, 2.764, 18.605], [8.622, 2.254, 16.292], [0.429, 2.298, 13.248], [3.893, 9.514, 14.916], [8.941, 10.269, 15.391], [6.909, 2.742, 18.972], [2.011, 2.348, 19.858]]}, "notes_on_the_results": {"known_limit": "Where our DFT code holds a lanthanide's 4f shell in the core, it uses pslibrary's PAW files with an added f projector. That projector was set by agreement with VASP, so a repeat in VASP isn't wholly independent. "}, "run_times": ["melt and quench of 2 cells with the learned potential PET-MAD, 64 runs (167 atoms): 2,151 to 5,577 s each on 4 vCPUs (AMD EPYC, Intel Xeon).", "r²SCAN relaxation in our DFT code, 128 runs (167 atoms): 138 to 775 s each on 16 vCPUs (AMD EPYC, Intel Xeon).", "HSE06 single point in our DFT code, 4 runs (167 atoms): 468 to 963 s each on 16 vCPUs (AMD EPYC, Intel Xeon)."]}